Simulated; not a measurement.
{"series": "Grain boundaries in W (bcc): the misorientation of the (111) twin, on other planes through [1-10]", "what_changes": "the plane's inclination to (111)", "about": "These values are gathered from the members' own records, and the series may have further members that aren't given here. A pair of members is compared in the methods that have both. The methods disagree on it if two put it in opposite orders, each by more than any stated margin, and it's otherwise too close to tell if one is within that margin. Signs are counted likewise. A percentage is null where the mean size is within the margin. Agreement between methods doesn't show that they're right.", "quantities": [{"quantity": "the boundary's energy, in J/m²", "methods_and_checks": ["DFT at 0 K in the DFT code, on the lowest form that a search with potentials found, but for any that was set aside. r²SCAN relaxed it, and PBEsol and RPBE are single points, scaled to their own bulk volumes. The parted faces keep the boundary's repeat, with no larger reconstruction, and may keep part of the boundary. This sort missed its lab check, of clean boundaries in metals. The median of three of our higher-energy boundaries stood for a polycrystal. The energies were measured hot, and ours are at 0 K. Works of separation are unchecked."], "members": [{"member": "0.0°, Σ3 (111)[1-10] symmetric tilt boundary", "r²SCAN": 2.584, "PBEsol": 2.456, "RPBE": 2.274}, {"member": "13.3°, Σ3 (774)/(558)[1-10] asymmetric tilt boundary", "r²SCAN": 2.517, "PBEsol": 2.385, "RPBE": 2.213}, {"member": "19.5°, Σ3 (552)/(112)[1-10] asymmetric tilt boundary", "r²SCAN": 2.444, "PBEsol": 2.316, "RPBE": 2.151}, {"member": "25.2°, Σ3 (441)/(225)[1-10] asymmetric tilt boundary", "r²SCAN": 2.372, "PBEsol": 2.247, "RPBE": 2.087}, {"member": "35.3°, Σ3 (110)/(114)[1-10] asymmetric tilt boundary", "r²SCAN": 2.157, "PBEsol": 2.044, "RPBE": 1.896}, {"member": "43.3°, Σ3 (55-1)/(117)[1-10] asymmetric tilt boundary", "r²SCAN": 2.033, "PBEsol": 1.922, "RPBE": 1.786}, {"member": "46.7°, Σ3 (77-2)/(1 1 10)[1-10] asymmetric tilt boundary", "r²SCAN": 1.971, "PBEsol": 1.86, "RPBE": 1.729}, {"member": "49.7°, Σ3 (11 11 -4)/(1 1 16)[1-10] asymmetric tilt boundary", "r²SCAN": 1.907, "PBEsol": 1.803, "RPBE": 1.674}, {"member": "54.7°, Σ3 (22-1)/(001)[1-10] asymmetric tilt boundary", "r²SCAN": 1.792, "PBEsol": 1.686, "RPBE": 1.569}, {"member": "60.5°, Σ3 (33-2)/(-1 -1 14)[1-10] asymmetric tilt boundary", "r²SCAN": 1.68, "PBEsol": 1.574, "RPBE": 1.47}, {"member": "64.8°, Σ3 (55-4)/(-1-18)[1-10] asymmetric tilt boundary", "r²SCAN": 1.548, "PBEsol": 1.45, "RPBE": 1.353}, {"member": "70.5°, Σ3 (11-1)/(-1-15)[1-10] asymmetric tilt boundary", "r²SCAN": 1.416, "PBEsol": 1.319, "RPBE": 1.235}, {"member": "74.2°, Σ3 (77-8)/(-1-14)[1-10] asymmetric tilt boundary", "r²SCAN": 1.294, "PBEsol": 1.199, "RPBE": 1.126}, {"member": "76.7°, Σ3 (44-5)/(-2-27)[1-10] asymmetric tilt boundary", "r²SCAN": 1.233, "PBEsol": 1.143, "RPBE": 1.072}, {"member": "90.0°, Σ3 (112)[1-10] symmetric tilt boundary", "r²SCAN": 0.831, "PBEsol": 0.744, "RPBE": 0.708}], "agreement": {"margin": 0.02, "all methods": {"on_each_member's_sign": {"agree": 15, "disagree": 0}, "on_each_pair's_order": {"agree": 105, "disagree": 0}}, "PBEsol against r²SCAN": {"on_each_member's_sign": {"agree": 15, "disagree": 0}, "on_each_pair's_order": {"agree": 105, "disagree": 0}, "mean_difference": -0.109, "mean_absolute_difference_as_percent_of_the_mean_size": 5.9, "mean_absolute_difference_in_changes_between_members_as_percent_of_their_mean_size": 2.7}, "RPBE against r²SCAN": {"on_each_member's_sign": {"agree": 15, "disagree": 0}, "on_each_pair's_order": {"agree": 105, "disagree": 0}, "mean_difference": -0.229, "mean_absolute_difference_as_percent_of_the_mean_size": 12.4, "mean_absolute_difference_in_changes_between_members_as_percent_of_their_mean_size": 10.8}}}, {"quantity": "the work of separation, in J/m²", "methods_and_checks": ["DFT at 0 K in the DFT code, on the lowest form that a search with potentials found, but for any that was set aside. r²SCAN relaxed it, and PBEsol and RPBE are single points, scaled to their own bulk volumes. The parted faces keep the boundary's repeat, with no larger reconstruction, and may keep part of the boundary. This sort missed its lab check, of clean boundaries in metals. The median of three of our higher-energy boundaries stood for a polycrystal. The energies were measured hot, and ours are at 0 K. Works of separation are unchecked."], "members": [{"member": "0.0°, Σ3 (111)[1-10] symmetric tilt boundary", "r²SCAN": 5.09, "PBEsol": 5.31, "RPBE": 4.44}, {"member": "13.3°, Σ3 (774)/(558)[1-10] asymmetric tilt boundary", "r²SCAN": 5.25, "PBEsol": 5.48, "RPBE": 4.6}, {"member": "19.5°, Σ3 (552)/(112)[1-10] asymmetric tilt boundary", "r²SCAN": 5.18, "PBEsol": 5.4, "RPBE": 4.52}, {"member": "25.2°, Σ3 (441)/(225)[1-10] asymmetric tilt boundary", "r²SCAN": 5.33, "PBEsol": 5.54, "RPBE": 4.66}, {"member": "35.3°, Σ3 (110)/(114)[1-10] asymmetric tilt boundary", "r²SCAN": 5.45, "PBEsol": 5.63, "RPBE": 4.76}, {"member": "43.3°, Σ3 (55-1)/(117)[1-10] asymmetric tilt boundary", "r²SCAN": 5.88, "PBEsol": 6.08, "RPBE": 5.14}, {"member": "46.7°, Σ3 (77-2)/(1 1 10)[1-10] asymmetric tilt boundary", "r²SCAN": 6.03, "PBEsol": 6.21, "RPBE": 5.27}, {"member": "49.7°, Σ3 (11 11 -4)/(1 1 16)[1-10] asymmetric tilt boundary", "r²SCAN": 6.16, "PBEsol": 6.35, "RPBE": 5.4}, {"member": "54.7°, Σ3 (22-1)/(001)[1-10] asymmetric tilt boundary", "r²SCAN": 6.38, "PBEsol": 6.57, "RPBE": 5.57}, {"member": "60.5°, Σ3 (33-2)/(-1 -1 14)[1-10] asymmetric tilt boundary", "r²SCAN": 6.46, "PBEsol": 6.65, "RPBE": 5.67}, {"member": "64.8°, Σ3 (55-4)/(-1-18)[1-10] asymmetric tilt boundary", "r²SCAN": 6.54, "PBEsol": 6.72, "RPBE": 5.73}, {"member": "70.5°, Σ3 (11-1)/(-1-15)[1-10] asymmetric tilt boundary", "r²SCAN": 6.51, "PBEsol": 6.7, "RPBE": 5.71}, {"member": "74.2°, Σ3 (77-8)/(-1-14)[1-10] asymmetric tilt boundary", "r²SCAN": 6.61, "PBEsol": 6.79, "RPBE": 5.79}, {"member": "76.7°, Σ3 (44-5)/(-2-27)[1-10] asymmetric tilt boundary", "r²SCAN": 6.67, "PBEsol": 6.85, "RPBE": 5.85}, {"member": "90.0°, Σ3 (112)[1-10] symmetric tilt boundary", "r²SCAN": 6.65, "PBEsol": 6.84, "RPBE": 5.84}], "agreement": {"margin": 0.04, "all methods": {"on_each_member's_sign": {"agree": 15, "disagree": 0}, "on_each_pair's_order": {"agree": 101, "disagree": 0, "too_close_to_tell": 4}}, "PBEsol against r²SCAN": {"on_each_member's_sign": {"agree": 15, "disagree": 0}, "on_each_pair's_order": {"agree": 102, "disagree": 0, "too_close_to_tell": 3}, "mean_difference": 0.195, "mean_absolute_difference_as_percent_of_the_mean_size": 3.2, "mean_absolute_difference_in_changes_between_members_as_percent_of_their_mean_size": 2.7}, "RPBE against r²SCAN": {"on_each_member's_sign": {"agree": 15, "disagree": 0}, "on_each_pair's_order": {"agree": 101, "disagree": 0, "too_close_to_tell": 4}, "mean_difference": -0.749, "mean_absolute_difference_as_percent_of_the_mean_size": 12.5, "mean_absolute_difference_in_changes_between_members_as_percent_of_their_mean_size": 11.1}}}, {"quantity": "the excess volume, in Å³/Å²", "methods_and_checks": ["DFT at 0 K in the DFT code, on the lowest form that a search with potentials found, but for any that was set aside. r²SCAN relaxed it, and PBEsol and RPBE are single points, scaled to their own bulk volumes. The parted faces keep the boundary's repeat, with no larger reconstruction, and may keep part of the boundary. This sort missed its lab check, of clean boundaries in metals. The median of three of our higher-energy boundaries stood for a polycrystal. The energies were measured hot, and ours are at 0 K. Works of separation are unchecked."], "members": [{"member": "0.0°, Σ3 (111)[1-10] symmetric tilt boundary", "r²SCAN": 0.36}, {"member": "13.3°, Σ3 (774)/(558)[1-10] asymmetric tilt boundary", "r²SCAN": 0.33}, {"member": "19.5°, Σ3 (552)/(112)[1-10] asymmetric tilt boundary", "r²SCAN": 0.3}, {"member": "25.2°, Σ3 (441)/(225)[1-10] asymmetric tilt boundary", "r²SCAN": 0.29}, {"member": "35.3°, Σ3 (110)/(114)[1-10] asymmetric tilt boundary", "r²SCAN": 0.26}, {"member": "43.3°, Σ3 (55-1)/(117)[1-10] asymmetric tilt boundary", "r²SCAN": 0.23}, {"member": "46.7°, Σ3 (77-2)/(1 1 10)[1-10] asymmetric tilt boundary", "r²SCAN": 0.22}, {"member": "49.7°, Σ3 (11 11 -4)/(1 1 16)[1-10] asymmetric tilt boundary", "r²SCAN": 0.21}, {"member": "54.7°, Σ3 (22-1)/(001)[1-10] asymmetric tilt boundary", "r²SCAN": 0.19}, {"member": "60.5°, Σ3 (33-2)/(-1 -1 14)[1-10] asymmetric tilt boundary", "r²SCAN": 0.18}, {"member": "64.8°, Σ3 (55-4)/(-1-18)[1-10] asymmetric tilt boundary", "r²SCAN": 0.16}, {"member": "70.5°, Σ3 (11-1)/(-1-15)[1-10] asymmetric tilt boundary", "r²SCAN": 0.14}, {"member": "74.2°, Σ3 (77-8)/(-1-14)[1-10] asymmetric tilt boundary", "r²SCAN": 0.13}, {"member": "76.7°, Σ3 (44-5)/(-2-27)[1-10] asymmetric tilt boundary", "r²SCAN": 0.12}, {"member": "90.0°, Σ3 (112)[1-10] symmetric tilt boundary", "r²SCAN": 0.09}]}]}